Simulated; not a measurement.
{"formula": "Nb2Te3", "space_group": "C2/m", "property": "surface energy and work function", "of": {"face": "(1 0 0)", "termination": "Te, with 2 Te at 0.45 Å beneath it as cut"}, "method": {"name": "r²SCAN+rVV10 on a slab", "program": "dft", "known_error": "In our r²SCAN tests, work functions were 0.2 eV too low on average and up to 0.7 (37 faces of 16 crystals), and five elements' mean surface energies within 21% of measurement; compounds' are untested."}, "notes": ["The surface stress is rough: in our test on one face of a metal, it went from 0.8 to 1.9 N/m with the mesh and the thickness.", "The cut breaks 5.1 Nb–Te (3.28 Å) bonds per nm², besides 2.6 Te–Te (3.36 Å) contacts, for the two new faces together.", "The slab is bare and stoichiometric. A learned potential (PET-OMat) chose its cut and starting positions, from which r²SCAN+rVV10 relaxed it. A reconstruction may have been missed, and no other thickness was tried.", "The values leave out spin–orbit coupling."], "caution": "Some of these results are doubtful; see the notes after them.", "structure": {"cell": {"a": 15.147, "b": 3.696, "c": 10.548, "beta": 122.98}, "sites": [["Nb", "4i", 0.1683, 0, 0.3835], ["Nb", "4i", 0.2565, 0, 0.1268], ["Te", "4i", 0.0899, 0, 0.8246], ["Te", "4i", 0.3728, 0, 0.458], ["Te", "4i", 0.376, 0, 0.8478]], "relaxed_in": "r²SCAN+rVV10", "starting_structure": "a calculated one from the Materials Project", "slab": {"atoms": 30, "thickness_A": 19.1, "surface_cell": {"a": 3.7, "b": 10.55, "gamma": 90.0}}}, "values": {"surface_energy_J_per_m2": 0.24, "work_function_eV": 4.73, "tensile_surface_stress_averaged_over_directions_N_per_m": 1.1, "outer_atoms_move_out_from_slab_middle_A": {"Te": -0.02}}, "ground_state": {"method": "r²SCAN+rVV10", "program": "dft", "energy_above_hull_meV_per_atom": 19, "magnetic_order": "none"}, "notes_on_the_results": {"notes": ["The atoms of so soft a crystal can stay where the learned potential left them, with forces under the limit, so the outer atoms' moves are unsure."]}, "run_times": {"this_property": ["The learned potential PET-OMat, first guess at the structure, which DFT may not use (10 atoms): 10 s on 4 vCPUs (AMD EPYC).", "The learned potential PET-OMat, screening and relaxations of candidate slabs, 3 runs (at most 112 atoms): from 76 s (1 face) to 3.8 min (15 faces) on 16 vCPUs, summing to 6.6 min.", "r²SCAN+rVV10 relaxation in a fixed cell, 4 runs (30 atoms, cell with vacuum): from 6.4 min (40 k-points, 4 steps) to 14 min (20 k-points, 7 steps) on 16 vCPUs, summing to 39 min.", "r²SCAN+rVV10 single point, 7 runs: from 39 s (10 atoms, 960 k-points) to 4.1 min (30 atoms, 60 k-points, cell with vacuum) on 16 vCPUs (AMD EPYC), summing to 13 min.", "Together these used 16 vCPU-hours.", "These runs were for 4 cuts of its faces together."]}}